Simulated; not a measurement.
{"formula": "Tl3Fe2PaO6", "space_group": "P-3m1", "property": "relaxed structure and formation energy", "method": {"name": "r²SCAN+U (U = 2.5 eV on Fe)", "program": "dft", "known_error": "On oxides and halides with a U in our tests, it missed measured formation enthalpies by 0.03 eV per atom and volumes by 1% on average."}, "notes": ["A learned potential took the relaxation's first steps, and DFT finished it. No distortion of lower symmetry was looked for, except any that an order of spins or orbitals brings, so the crystal may be unstable against one.", "The values with spin–orbit coupling rest on a further run, with no atom moved and the spins started along c. All the others leave it out. With Pa to Cm we haven't tested the coupling's effect on the formation energy against measurement, and it can differ much between functionals and between programs.", "The hull is built from a list of measured and predicted phases of these elements, in the same method. Most of those were relaxed by a learned potential and then loosely by DFT, which in a few left the potential's cell as it was.", "The energies of the metals with a U, and of O₂, F₂ and Cl₂, each have a shift that is fitted to measured formation enthalpies.", "A label such as Tl1 counts that element's sites, in the structure's order.", "The formation energy is relative to hcp Tl, Fe's fitted energy, tetragonal Pa and O₂'s fitted energy.", "Our list of phases has no other structure of this formula, so none was compared.", "Few compounds of Pa have been made, so a missing competing phase is likelier than usual.", "Protactinium has no stable isotope, so this crystal is radioactive.", "Its gap is called direct or indirect in the zone of the magnetic cell, which is twice as large as the crystal's primitive cell and folds its bands.", "In our tests on oxides, the gap in r²SCAN with a U missed measured ones by 0.5 eV on average, and was about as often too wide as too narrow.", "With spin–orbit coupling a gap in r²SCAN+U is usually too narrow, so it needn't be nearer the real one than the gap without.", "r²SCAN+U can choose the wrong magnetic order, or give one to a crystal that really has none."], "values": {"formation_energy_eV_per_atom": -1.844, "energy_above_hull_meV_per_atom": 131, "band_gap_eV": 2.06, "gap_is_direct": false, "least_direct_gap_eV": 2.1, "density_g_per_cm3": 7.28, "volume_Å3_per_atom": 19.99, "magnetic_order": "antiferromagnetic", "kind_of_order_is_decided_in_this_method": true, "net_moment_μB_per_formula_unit": 0.0, "formation_energy_with_spin_orbit_eV_per_atom": -1.813, "band_gap_with_spin_orbit_eV": 1.91, "dimensions_of_bonding": 3, "is_polar": false, "nearest_neighbours_Å": {"Fe–O": 1.86, "Pa–O": 2.18, "Tl–O": 2.85, "Tl–Fe": 3.05}, "neighbours": {"Tl1": "6 O at 2.85 Å", "Tl2": "1 Fe at 3.05 Å", "Fe": "3 O at 1.86 Å and 1 Tl at 3.05 Å [FeO₃ trigonal plane]", "Pa": "6 O at 2.18 Å [PaO₆ octahedron, angles 87 to 93°]", "O": "1 Fe at 1.86 Å, 1 Pa at 2.18 Å and 1 Tl at 2.85 Å"}, "shortest_distances_of_other_pairs_Å": {"Tl–Pa": 3.6, "Fe–Pa": 3.81}, "lowest_mixture_of_other_formulas": [{"formula": "Fe2O3", "space_group": "R-3c", "share_of_atoms": 0.417, "formation_energy_eV_per_atom": -1.703, "structure_is_from": "the Materials Project"}, {"formula": "TlPaO3", "space_group": "Pm-3m", "share_of_atoms": 0.417, "formation_energy_eV_per_atom": -3.037, "structure_is_from": "the Materials Project"}, {"formula": "Tl", "share_of_atoms": 0.167}], "energy_above_that_mixture_meV_per_atom": 131}, "structure": {"cell": {"a": 6.202, "c": 7.204}, "sites": [["Tl", "1a", 0, 0, 0], ["Tl", "2d", "1/3", "2/3", 0.2581], ["Fe", "2d", "1/3", "2/3", 0.6821], ["Pa", "1b", 0, 0, 0.5], ["O", "6i", 0.1605, 0.8395, 0.6848]], "relaxed_in": "r²SCAN+U (U = 2.5 eV on Fe)", "before_relaxation": {"source": "a calculated one from the Alexandria database", "space_group": "P-3m1", "cell": {"a": 6.28, "c": 7.286}, "sites": [["Tl", "1a", 0, 0, 0], ["Tl", "2d", "1/3", "2/3", 0.2628], ["Fe", "2d", "1/3", "2/3", 0.6865], ["Pa", "1b", 0, 0, 0.5], ["O", "6i", 0.1597, 0.8403, 0.6834]]}}, "notes_on_the_results": {"notes": ["Through its 6 O, Tl1 shares faces with 2 Pa, and corners with 6 Fe. Through its 3 O, Fe shares corners with 3 Tl and 3 Pa. Through its 6 O, Pa shares faces with 2 Tl, and corners with 6 Fe.", "Occupations of the d shells' natural orbitals, out of 1 for each spin, with U = 2.5 eV on Fe: Fe, majority 1.00 × 2, 0.99 × 2, 0.95 and minority 0.78, 0.17 × 2, 0.06 × 2."]}, "run_times": {"relaxation_and_ground_state": ["The learned potential PET-OMat, first guess at the structure, which DFT may not use (12 atoms): 14 s on 4 vCPUs (AMD EPYC).", "r²SCAN+U single point, 13 runs: from 20 s (12 atoms, 36 k-points, spin-polarised, light settings) to 87 s (12 atoms, 6×6×6 k-mesh, spin-polarised) on 4 vCPUs (Intel Xeon), summing to 9.7 min.", "r²SCAN+U single point, 3 runs (24 atoms, spin-polarised): from 14 s (24 k-points, light settings) to 41 s (108 k-points) on 16 vCPUs (Intel Xeon), summing to 72 s.", "r²SCAN+U relaxation (12 atoms, 4×4×4 k-mesh, spin-polarised, 6 steps): 32 s on 16 vCPUs (Intel Xeon).", "r²SCAN+U single point with band energies, 4 runs (24 atoms, spin-polarised): from 40 s (16 k-points, bands at 12 k-points) to 2.1 min (108 k-points, bands at 65 k-points) on 16 vCPUs (Intel Xeon), summing to 5.8 min.", "r²SCAN+U+SOC single point with band energies, 2 runs (24 atoms, 16 k-points): 2.5 min (bands at 12 k-points) and 52 min (with a search for the band edges over many further k-points) on 16 vCPUs (Intel Xeon).", "Together these used 17 vCPU-hours."]}}